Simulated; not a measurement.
{"formula": "InGeTe3", "space_group": "P-31m", "property": "lattice thermal conductivity", "of": {"temperature_K": 600}, "method": {"name": "the phonons' Boltzmann equation with three-phonon, four-phonon and isotope scattering, and wave-like tunnelling between branches, on forces from r²SCAN+rVV10", "program": "The DFT code, phono3py 4.13 and FourPhonon 1.3, with our own scripts for the force constants", "known_error": "In our test of r²SCAN+rVV10 near 300 K on 14 crystals of layers or chains, and none of molecules, it was typically a factor of 1.4 from the measured value, and mostly too high."}, "notes": ["The crystal is taken as perfectly ordered, and any mixing of its elements on one kind of site, as in a solid solution, would usually lower the conductivity, and greatly if their masses differ widely.", "The conductivity is a mean over directions, for the perfect lattice as it is at 0 K, whether or not that survives to this temperature.", "The force constants were fitted to the forces in 96 randomly displaced supercells, with Born charges found by perturbation theory with r²SCAN.", "Across weak bonds the value is the least sure: in three layered crystals, other random supercells moved it by 11 to 24%, and the ratio of the best direction to the worst by up to 37%.", "The strongest bonds set the cubic forces' share, which says little of a loosely held atom.", "The carriers' medians are weighted by the heat that each mode carries, and that of the free path needn't be the product of the other two. These medians follow whichever modes still carry the heat, so more scattering can raise them.", "The carriers' speed along a direction is only its part that way, and the figures that name no direction are of the mean.", "Branches are counted from the lowest at each wavevector.", "The phonons' mesh has 1,089 wavevectors, and a listed mode's share of the heat is that of all its equivalent wavevectors together. The modes nearest Γ also stand for the longer waves that the mesh misses, so their shares, and those of the lowest frequencies, depend on the mesh.", "Tunnelling between branches is in the conductivity, and is left out of the shares of the heat and of the medians.", "The grains' walls are taken to scatter every phonon. The values by axis within one grain have the bulk crystal's tunnelling.", "Wavevectors q are in the reciprocal axes of the conventional cell.", "The values leave out spin–orbit coupling.", "The remaining notes are on the crystal's structure and ground state.", "Without spin–orbit coupling, a narrow gap in r²SCAN+rVV10 of a compound of Sb, Te, Hg or Tl can be too wide as well as too narrow.", "With spin–orbit coupling a gap in r²SCAN+rVV10 is usually too narrow, so it needn't be nearer the real one than the gap without."], "caution": "Some of these results are doubtful; see the notes after them.", "structure": {"cell": {"a": 7.145, "c": 7.215}, "sites": [["In", "2c", "1/3", "2/3", 0], ["Ge", "2e", 0, 0, 0.1667], ["Te", "6k", 0.3468, 0, 0.2639]], "relaxed_in": "r²SCAN+rVV10", "starting_structure": "a calculated one, made by putting other elements into a structure from the Materials Project or the Crystallography Open Database and relaxing it with the learned potential PET-OMat"}, "values": {"conductivity_W_per_m_K": 0.89, "conductivity_by_axis_W_per_m_K": {"a": 1.1, "b": 1.1, "c": 0.4}, "isotopically_pure_conductivity_W_per_m_K": 0.9, "conductivity_in_100_nm_grains_W_per_m_K": 0.72, "conductivity_by_axis_within_one_100_nm_grain_W_per_m_K": {"a": 0.94, "b": 0.94, "c": 0.28}, "frequency_below_which_heat_is_carried_in_100_nm_grains_cm-1": {"50%": 32, "90%": 61}, "percent_of_heat_by_the_lowest_three_branches_in_100_nm_grains": 66, "lattice_thermal_diffusivity_mm2_per_s": 0.69, "isochoric_heat_capacity_MJ_per_m3_K": 1.29, "heat_carriers": {"median_free_path_nm": 17, "median_speed_km_per_s": 1.8, "median_lifetime_ps": 8.4, "percent_of_heat_capacity_that_carries_half_the_heat": 0.97}, "heat_carriers_along_the_best_direction": {"median_speed_km_per_s": 1.5, "median_lifetime_ps": 7.3, "percent_of_heat_capacity_that_carries_half_the_heat": 0.68}, "heat_carriers_along_the_worst_direction": {"median_speed_km_per_s": 1.1, "median_lifetime_ps": 24, "percent_of_heat_capacity_that_carries_half_the_heat": 0.1}, "frequency_below_which_heat_is_carried_cm-1": {"50%": 28, "90%": 56}, "percent_of_heat_by_frequency_cm-1": {"0 to 20": 36, "20 to 30": 16, "30 to 40": 18, "40 to 50": 14, "50 to 60": 8, "60 to 70": 3, "over 70": 5}, "percent_of_heat_by_branch": {"1": 20, "2": 23, "3": 29, "4": 11, "5": 4, "6": 5, "7 to 30": 8}, "modes_that_carry_the_most_heat": [{"branch": 3, "at": "q = (1/11, 0, 0)", "equivalent_wavevectors": 6, "frequency_cm-1": 18, "speed_km_per_s": 3.5, "lifetime_ps": 29, "percent_of_heat": 5.8}, {"branch": 3, "at": "q = (1/11, 0, 1/9)", "equivalent_wavevectors": 12, "frequency_cm-1": 19, "speed_km_per_s": 3.2, "lifetime_ps": 18, "percent_of_heat": 5.6}, {"branch": 1, "at": "q = (1/11, 0, 1/9)", "equivalent_wavevectors": 12, "frequency_cm-1": 11, "speed_km_per_s": 1.6, "lifetime_ps": 50, "percent_of_heat": 3.5}, {"branch": 2, "at": "q = (1/11, 0, 1/9)", "equivalent_wavevectors": 12, "frequency_cm-1": 12, "speed_km_per_s": 1.9, "lifetime_ps": 30, "percent_of_heat": 3.1}, {"branch": 2, "at": "q = (1/11, 0, 0)", "equivalent_wavevectors": 6, "frequency_cm-1": 10, "speed_km_per_s": 2.0, "lifetime_ps": 42, "percent_of_heat": 2.8}, {"branch": 3, "at": "q = (0, 0, 1/9)", "equivalent_wavevectors": 2, "frequency_cm-1": 11, "speed_km_per_s": 2.1, "lifetime_ps": 93, "percent_of_heat": 2.5}, {"branch": 3, "at": "q = (2/11, 0, 1/9)", "equivalent_wavevectors": 12, "frequency_cm-1": 35, "speed_km_per_s": 3.0, "lifetime_ps": 7.3, "percent_of_heat": 1.5}, {"branch": 3, "at": "q = (1/11, 1/11, 1/9)", "equivalent_wavevectors": 6, "frequency_cm-1": 30, "speed_km_per_s": 3.2, "lifetime_ps": 12, "percent_of_heat": 1.5}], "heat_capacity_weighted_anharmonic_linewidth_percent_of_frequency": 6.3, "cubic_forces_at_classical_thermal_displacements_percent_of_harmonic": 28, "four_phonon_percent_of_heat_carrying_phonons_scattering": 12, "tunnelling_percent_of_conductivity": 14}, "ground_state": {"method": "r²SCAN+rVV10", "program": "dft", "energy_above_hull_meV_per_atom": 0, "magnetic_order": "none"}, "notes_on_the_results": {"notes": ["The conductivity would be 14% higher without four-phonon scattering, and 1% lower in the relaxation-time approximation.", "Our own correction for the longest sound waves, which phono3py's mesh samples poorly, gives 9% of the conductivity.", "Tunnelling isn't calculated again for the mean values without four-phonon scattering, with one isotope of each element and in grains, but is held at 0.12 W/(m K).", "By the fitted force constants, the lowest optical mode at Γ is 36 cm⁻¹, with 57% of its kinetic energy on Te and 43% on In; and the lowest mode of the waves that double the cell, at A, is 18 cm⁻¹, moving the atoms mostly perpendicular to c, with 64% of its kinetic energy on Te, 24% on In and 12% on Ge. Under 40 cm⁻¹ the fit can be off by tens of cm⁻¹, and can hide a weak instability.", "At 600 K its phonons are strongly damped. Heat then also shifts their frequencies, which is left out, and can change the value by a third or more.", "A separate calculation of its harmonic spectrum, by frozen waves, found no imaginary mode at its own wavevectors."]}, "run_times": {"this_property": ["Drawing of randomly displaced supercells: 1 s on 4 vCPUs (AMD EPYC).", "r²SCAN+rVV10 single point, 100 runs: from 10 s (40 atoms, 6 k-points) to 31 s (50 atoms, 12 k-points) on 16 vCPUs (AMD EPYC), summing to 27 min.", "r²SCAN DFPT permittivity and Born charges with their ground state (10 atoms, 81 k-points, further k-points of its own for the field's response): 45 s on 16 vCPUs (AMD EPYC).", "phono3py and FourPhonon, phonon Boltzmann transport with three-phonon scattering and randomly sampled four-phonon processes, after a fit of force constants to given forces (10 atoms, 1,089 three-phonon q-points): 5.2 min on 16 vCPUs (AMD EPYC).", "Together these used 8.9 vCPU-hours."]}}